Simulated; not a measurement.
{"formula": "Gd2HfN3", "space_group": "P-3m1", "property": "orbital make-up of the electronic states", "method": {"name": "r²SCAN, with Löwdin's projections of the states", "program": "our DFT code", "known_error": "In our tests on 61 crystals, our DFT code and VASP agreed within 0.05 eV on a centre and 1 point on a share nine times in ten, but another choice of orbitals often changes a share by 10 to 60% of itself, and typically moves a centre by 0.1 eV, or by 0.3 for an early metal's d and 0.7 for a metal's p."}, "notes": ["Our DFT code projects the states on free atoms' orbitals, made orthogonal by Löwdin's method, and our own script averages over energy, so counts and shares are approximate.", "A shell's centre is the mean energy of the middle 80% of its filled states, over all its element's atoms, and its marks are the means around their 10% and 90% points. Its count includes its share of the bonds, so a formally empty shell has one too.", "What a shell has below the lowest energy that is counted, as in the 2s bands of N, O and F, is left out, so its count can be short.", "r²SCAN puts Gd's filled 4f states about 3 eV too high, and its empty ones too low.", "Energies are from the Fermi level, and states are counted down to −12 eV. A shell may have gaps between its marks, so its centre is a mean and needn't be a level. Weight in a distant band can pull a mark far out, and the centre too.", "Densities of states are of both spins, and are converged to about 5%, except beside narrow peaks and in dips. Those at the Fermi level are averaged over about 0.1 eV, so beside a steep edge they take in its tail.", "The rest of the states lies in shells that aren't named, such as most elements' outer s, or in no orbital, as between the atoms. Most metals' empty p shells aren't projected on, so their neighbours' counts and shares take in part of that weight.", "The d shell of Gd is wide enough to take in part of the neighbours' states, so its weight in the filled states and at the Fermi level can be too high.", "These states are calculated without spin–orbit coupling, which would split Gd 4f and Hf 5d.", "The remaining notes are on the crystal's structure and ground state.", "r²SCAN can choose the wrong magnetic order in a metal."], "caution": "The crystal's structure or ground state is in some doubt; see the notes after the results.", "structure": {"cell": {"a": 3.371, "c": 8.441}, "sites": [["Gd", "2d", "1/3", "2/3", 0.33], ["Hf", "1a", 0, 0, 0], ["N", "1b", 0, 0, 0.5], ["N", "2d", "1/3", "2/3", 0.8577]], "relaxed_in": "r²SCAN", "starting_structure": "a calculated one from the Open Quantum Materials Database"}, "values": {"filled_shells": {"Gd 5d": {"electrons_per_atom": 1.6, "centre_eV": -3.55, "lower_mark_eV": -5.5, "upper_mark_eV": -0.9}, "Gd 4f": {"electrons_per_atom": 7.1, "centre_eV": -4.79, "lower_mark_eV": -5.0, "upper_mark_eV": -4.4}, "Hf 5d": {"electrons_per_atom": 2.1, "centre_eV": -4.44, "lower_mark_eV": -6.0, "upper_mark_eV": -1.5}, "N 2p": {"electrons_per_atom": 4.1, "centre_eV": -4.02, "lower_mark_eV": -5.7, "upper_mark_eV": -2.7}}, "states_at_the_fermi_level_per_eV_per_atom": 0.18, "mean_states_per_eV_per_atom_in_ranges_from_the_fermi_level": {"−1.5 to 0 eV": 0.11, "−0.3 to 0 eV": 0.16, "0 to 0.3 eV": 0.22, "0 to 1.5 eV": 0.33}, "shares_at_the_fermi_level_percent": {"Gd 5d": 46, "Hf 5d": 28, "N 2p": 16, "Gd 4f": 6, "the rest": 3}, "states_at_the_fermi_level_per_eV_per_atom_of_its_element": {"Gd 5d": 0.25, "Gd 4f": 0.034, "Hf 5d": 0.3, "N 2p": 0.058}}, "ground_state": {"method": "r²SCAN", "program": "our DFT code", "energy_above_hull_meV_per_atom": 11, "magnetic_order": "antiferromagnetic", "kind_of_order_is_decided_in_this_method": false}, "notes_on_the_results": {"notes": ["Within 1.5 eV of the Fermi level the density of states, per eV and atom and averaged over about 0.1 eV, is highest (0.54) at the upper end of that range. Within 1.5 eV of the Fermi level it is lowest (0.031) at the lower end of that range.", "The remaining notes are on the crystal's structure and ground state.", "The magnetic order is undecided, since the lowest states are too close to rank with confidence."]}, "run_times": {"this_property": ["Our DFT code, r²SCAN single point with density of states (6 atoms, 720 k-points, 3,872-point k-mesh for the density of states, spin-polarised): 36 s on 16 vCPUs (AMD EPYC)."]}}